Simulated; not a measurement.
{"formula": "BaSnS2", "space_group": "P2_1/c", "property": "the band gap in LAK, TASK, mTASK or HLE17, semilocal stand-ins for a hybrid", "method": {"name": "a meta-GGA made for gaps, starting from the crystal as relaxed in r²SCAN+rVV10", "program": "VASP 6.6.1", "settings": {"functional": "HLE17"}, "run_in": "HLE17", "in_general": "Each meta-GGA is self-consistent on the ground state's structure and magnetic order, without spin–orbit coupling. Against measured gaps, our mean signed errors for s–p semiconductors and for insulators over 4.5 eV were: TASK +0.1 and −0.5 eV, mTASK +0.4 and +0.5, LAK −0.2 and −2.4, HLE17 −0.3 and −1.7, and r²SCAN −0.6 and −2.5. All were low for oxides with empty d shells, and TASK averaged −0.7 in oxides and fluorides. VASP gives the levels, and our own scripts find the band edges. Any check in GPAW calls Libxc through a wrapper of our own for LAK and HLE17, and makes some of its PAW files afresh.", "caveats": ["HLE17's authors scaled its exchange and correlation empirically, partly to match semiconductors' measured band gaps, and this crystal may have been among those used."]}, "values": {"band_gap_in_HLE17_in_eV": 2.51, "excess_of_the_least_direct_gap_over_the_band_gap_in_HLE17_in_eV": 0.07}, "structure": {"cell": {"a": 6.102, "b": 12.155, "c": 6.262, "beta": 97.26}, "sites": [["Ba", "4e", 0.063, 0.1188, 0.2594], ["Sn", "4e", 0.4527, 0.6317, 0.6979], ["S", "4e", 0.1311, 0.125, 0.7669], ["S", "4e", 0.4221, 0.6605, 0.1061]], "relaxed_in": "r²SCAN+rVV10", "starting_structure": "a measured one from the Crystallography Open Database"}, "notes_on_the_results": {"notes": ["Band gap in HLE17, by VASP, on the structure that r²SCAN+rVV10 gave: 2.51 eV, indirect, from a point near k = (0.47, 0, −0.36) to the zone-boundary point k = (0.5, 0, 0). The least direct gap is 2.58 eV, at the zone-boundary point k = (0.5, 0, 0). Here k is in the reciprocal axes of the conventional cell.", "Band gap in r²SCAN+rVV10 itself, by our DFT code in the ground state: 2.02 eV, indirect, from a point near k = (0.46, 0, −0.36) to the zone-boundary point k = (0.5, 0, 0)."]}, "run_times": {"this_calculation": ["VASP, HLE17 ground state and band-edge search (16 atoms, 20 k-points): 18 min on 16 vCPUs (AMD EPYC)."]}}